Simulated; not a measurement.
{"formula": "Pb6AmF15", "space_group": "R3m", "property": "orbital make-up of the electronic states", "method": {"name": "r²SCAN, with Löwdin's projections of the states", "program": "our DFT code", "known_error": "In our tests on 61 crystals, our DFT code and VASP agreed within 0.05 eV on a centre and 1 point on a share nine times in ten, but another choice of orbitals often changes a share by 10 to 60% of itself, and typically moves a centre by 0.1 eV, or by 0.3 for an early metal's d and 0.7 for a metal's p."}, "notes": ["Our DFT code projects the states on free atoms' orbitals, made orthogonal by Löwdin's method, and our own script averages over energy, so counts and shares are approximate.", "A shell's centre is the mean energy of the middle 80% of its filled states, over all its element's atoms, and its marks are the means around their 10% and 90% points. Its count includes its share of the bonds, so a formally empty shell has one too.", "What a shell has below the lowest energy that is counted, as in the 2s bands of N, O and F, is left out, so its count can be short.", "Energies are from the valence-band top, and states are counted down to −12 eV, or −17 for Pb 6s. A shell may have gaps between its marks, so its centre is a mean and needn't be a level. Weight in a distant band can pull a mark far out, and the centre too.", "In reality the 5f states of Am are much changed by spin–orbit coupling and by correlation, which are left out, so their figures are only a rough guide.", "The shares of the highest filled and the lowest empty state are means over any states that are degenerate with them. Those within 0.3 eV can differ, since a flatter band nearby can outweigh that state.", "The rest of the states lies in shells that aren't named, such as most elements' outer s, or in no orbital, as between the atoms. Most metals' empty p shells aren't projected on, so their neighbours' counts and shares take in part of that weight.", "The d shell of Am is wide enough to take in part of the neighbours' states, so its weight in the filled states can be too high.", "These states are calculated without spin–orbit coupling, which would split Pb 6p.", "The remaining notes are on the crystal's structure and ground state.", "Nearly all the compounds of Am from which the hull is built are copies of like elements' compounds, so a missing competing phase is likelier than usual.", "A partly filled 5f shell has several states in r²SCAN, and a calculation can end in one that is up to 0.1 eV per atom above the lowest, with another gap and another ranking of the magnetic orders. In our tests against measurement, r²SCAN bound trivalent americium too weakly, by about 0.8 eV for each Am atom, and tetravalent by 0.4. So it can make americium divalent where it really isn't.", "The ground state's moments on americium are the spins alone, without the orbital moments that spin–orbit coupling brings. In trivalent americium, the usual kind, the orbital moment cancels the spin, so americium may really have no moment.", "r²SCAN puts the filled 5f levels of americium too high and the empty ones too low, so the real gap may be much wider than r²SCAN's, as it was by 1.5 to 2 eV in our tests of three dioxides.", "With spin–orbit coupling a gap in r²SCAN is usually too narrow, so it needn't be nearer the real one than the gap without.", "r²SCAN can choose the wrong magnetic order, or give one to a crystal that really has none."], "caution": "The crystal's structure or ground state is in some doubt; see the notes after the results.", "values": {"filled_shells": {"Pb 6s": {"electrons_per_atom": 1.9, "centre_eV": -5.98, "lower_mark_eV": -8.1, "upper_mark_eV": -1.8}, "Pb 6p": {"electrons_per_atom": 0.7, "centre_eV": -4.99, "lower_mark_eV": -5.6, "upper_mark_eV": -4.0}, "Am 6d": {"electrons_per_atom": 0.9, "centre_eV": -5.34, "lower_mark_eV": -7.0, "upper_mark_eV": -3.3}, "Am 5f": {"electrons_per_atom": 6.1, "centre_eV": -0.6, "lower_mark_eV": -1.9, "upper_mark_eV": -0.1}, "F 2p": {"electrons_per_atom": 5.6, "centre_eV": -4.28, "lower_mark_eV": -5.9, "upper_mark_eV": -2.6}}, "shares_within_0.3_eV_of_the_valence_band_top_percent": {"Am 5f": 93, "F 2p": 6, "the rest": 1}, "shares_within_0.3_eV_of_the_conduction_band_bottom_percent": {"Am 5f": 93, "F 2p": 5, "the rest": 1}, "shares_of_the_highest_filled_state_percent": {"Am 5f": 89, "F 2p": 9, "the rest": 1}, "shares_of_the_lowest_empty_state_percent": {"Am 5f": 94, "F 2p": 4, "the rest": 2}, "other_spins_edge_below_the_valence_band_top_eV": 1.65, "other_spins_edge_above_the_conduction_band_bottom_eV": 2.54, "top_and_bottom_have_opposite_spins": false}, "structure": {"cell": {"a": 4.141, "c": 72.245}, "sites": [["Pb", "3a", 0, 0, 0], ["Pb", "3a", 0, 0, 0.141], ["Pb", "3a", 0, 0, 0.2848], ["Pb", "3a", 0, 0, 0.4266], ["Pb", "3a", 0, 0, 0.5704], ["Pb", "3a", 0, 0, 0.8558], ["Am", "3a", 0, 0, 0.7154], ["F", "3a", 0, 0, 0.033], ["F", "3a", 0, 0, 0.0664], ["F", "3a", 0, 0, 0.1069], ["F", "3a", 0, 0, 0.1776], ["F", "3a", 0, 0, 0.2499], ["F", "3a", 0, 0, 0.3223], ["F", "3a", 0, 0, 0.3837], ["F", "3a", 0, 0, 0.4617], ["F", "3a", 0, 0, 0.5351], ["F", "3a", 0, 0, 0.6062], ["F", "3a", 0, 0, 0.6818], ["F", "3a", 0, 0, 0.7487], ["F", "3a", 0, 0, 0.8201], ["F", "3a", 0, 0, 0.8919], ["F", "3a", 0, 0, 0.9636]], "relaxed_in": "r²SCAN", "starting_structure": "a guess, made by putting other elements into another crystal's structure, with its cell estimated from like compounds, by learned potentials and a fit to DFT's volumes"}, "ground_state": {"method": "r²SCAN", "program": "our DFT code", "energy_above_hull_meV_per_atom": 23, "magnetic_order": "ferromagnetic", "kind_of_order_is_decided_in_this_method": false}, "notes_on_the_results": {"notes": ["The remaining notes are on the crystal's structure and ground state.", "The crystal's relaxation began in space group Cm with 22 atoms in the primitive cell, and ended within 0.03 Å of the higher symmetry of space group R3m.", "The magnetic order is undecided, since the lowest states are too close to rank with confidence."]}, "run_times": {"this_property": ["Our DFT code, r²SCAN single point with density of states (22 atoms, 8×8×8 k-mesh, 16×16×16 k-mesh for the density of states, spin-polarised): 25 min on 16 vCPUs (Intel Xeon)."]}}